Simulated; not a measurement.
{"material": "amorphous Sb₄₅Ge₁₈S₃₁Se₆", "family": "infrared chalcogenide glasses", "design": {"base": "Sb", "second": "S", "second_percent": 31, "third": "Ge", "third_percent": 18, "fourth": "Se", "fourth_percent": 6}, "nominal_atomic_percent": {"Ge": 18.0, "S": 31.0, "Sb": 45.0, "Se": 6.0}, "method": "One cell of this glass, which learned potentials quenched from the melt and DFT then relaxed. One cell's values scatter about the glass's. The melts were cooled under a load, which was chosen to bring six trial glasses near their measured densities. So fast a quench leaves more disorder than a real glass has, and the composition may really crystallise or unmix. VASP then calculated the cells in r²SCAN+rVV10 at one k-point, without spin. A cell counts as relaxed if no force is over 0.15 eV/Å. A learned potential proposes how the ions follow a strain or a field, and directions in which it slides are pinned. That can leave one cell's modulus a fifth too high. The moduli are Voigt's averages, an upper bound. Neighbours are counted within 0.4 Å of the sum of their covalent radii but not across four-membered rings, and their means are over the atoms. The mean bond length averages each kind of bond's median. The formation energy is from the elements' crystals and molecules, whose runs had their own cutoff and k-meshes, with no correction. The electrons' responses are plain r²SCAN's. The spectrum is of independent electrons on a finer mesh, with the empty bands raised by HSE06's shift. Tauc's line is fitted where α is 100,000 to 400,000 per cm. The index is at 1550 nm, from that spectrum alone. The index leaves out the defects' absorption, below the Tauc gap or under 0.25 eV in r²SCAN. A nearly gapless cell's index can be a fifth from the others'.", "check_against_measurements": {"summary": "Against measurements on chalcogenide films and glasses, this method's mean error, and its root-mean-square error in a change, were: density 3% low and 4% (32 cases, and 1 with no value); Young's modulus 14% low and 20% (32 cases); index 7% high and 11% (18 cases); dielectric constant κ 4% high and 24% (8 cases, and 2 with no value); Tauc gap 22% low and 29% (27 cases). Over amorphous materials of all sorts, they were 1% high and 2% for 50 bond lengths, and 1% high and 13% for 53 coordination numbers. Between like materials the Tauc gap did no better than predicting no change. There were too few cases to judge dielectric constant κ. No formation energy or thermal conductivity was compared.", "properties": {"density": {"bar": "met", "least_change_taken_as_resolved": "10%"}, "Young's modulus": {"bar": "missed, with an error in a change of 20%, against a bar of 13% and 44% for predicting no change", "least_change_taken_as_resolved": "22%"}, "refractive index": {"bar": "missed, with an error in a change of 11%, against a bar of 3.5% and 22% for predicting no change", "least_change_taken_as_resolved": "13%"}, "mean bond length": {"bar": "missed, with an error in a change of 2.7% among films, against a bar of 2% and 22% for predicting no change", "least_change_taken_as_resolved": "4%"}, "mean coordination number": {"bar": "missed, with an error in a change of 13% (15% among films), against a bar of 10% and 69% for predicting no change", "least_change_taken_as_resolved": "17%"}}, "failed": {"Tauc gap, between like materials": "an error in a change of 29%, against a bar of 9% and 24% for predicting no change"}}, "atoms_in_the_cell": {"Ge": 18, "S": 32, "Sb": 46, "Se": 6}, "density_g_per_cm3": 4.851, "youngs_modulus_gpa": 27.122, "mean_coordination": 2.765, "mean_bond_length_angstrom": 2.596, "formation_energy_ev_per_atom": -0.078, "static_dielectric_constant": 26.534, "refractive_index": 4.261, "tauc_gap_ev": 0.579, "bulk_modulus_gpa": 20.661, "shear_modulus_gpa": 10.585, "electronic_dielectric_constant": 16.331, "hse06_gap_between_levels_at_gamma_ev": 0.918, "failures": [], "structure_from_the_learned_potential": {"cubic_cell_side_angstrom": 14.126, "positions_angstrom": {"Ge": [[12.39, 6.074, 2.347], [6.241, 10.319, 2.546], [7.8, 0.592, 7.596], [8.782, 11.725, 9.208], [5.782, 0.771, 2.989], [2.044, 11.126, 8.844], [8.835, 9.442, 6.379], [2.446, 10.211, 2.231], [1.505, 6.953, 3.07], [9.726, 3.096, 1.355], [11.971, 3.415, 0.158], [7.02, 13.497, 0.327], [2.75, 0.932, 5.865], [2.347, 3.794, 4.187], [5.681, 7.781, 11.089], [4.789, 3.723, 11.118], [10.76, 11.717, 12.806], [10.39, 12.897, 10.673]], "S": [[10.683, 1.527, 3.686], [4.256, 11.509, 2.606], [6.488, 2.142, 8.531], [2.058, 9.039, 4.074], [4.097, 9.514, 11.391], [7.027, 6.283, 5.28], [0.632, 5.179, 11.429], [2.693, 8.921, 0.439], [3.962, 2.723, 5.329], [7.332, 2.796, 2.899], [11.964, 5.42, 13.289], [9.782, 11.312, 7.228], [5.383, 8.024, 2.752], [7.129, 11.157, 12.035], [10.014, 0.711, 7.372], [2.804, 5.899, 4.768], [4.066, 13.82, 7.123], [3.273, 12.447, 13.199], [13.459, 3.825, 1.851], [13.566, 6.592, 4.213], [7.391, 13.342, 2.568], [1.272, 11.357, 6.727], [7.176, 0.667, 5.431], [10.361, 8.922, 4.877], [8.392, 4.462, 0.001], [3.002, 3.341, 2.08], [8.732, 7.898, 7.979], [2.192, 13.904, 4.063], [6.145, 7.718, 13.368], [4.156, 10.5, 8.26], [6.962, 12.923, 8.633], [9.627, 4.053, 8.526]], "Sb": [[11.624, 13.344, 0.598], [10.724, 4.669, 11.177], [7.855, 6.84, 2.963], [1.965, 13.683, 9.749], [0.017, 12.753, 11.62], [10.355, 3.343, 5.37], [8.517, 11.006, 14.062], [2.771, 0.239, 0.548], [6.459, 4.75, 1.458], [3.655, 6.893, 9.067], [4.849, 9.867, 13.706], [1.808, 2.1, 12.665], [12.137, 9.997, 9.071], [1.305, 7.615, 7.399], [5.252, 1.614, 0.279], [12.595, 12.892, 9.211], [12.494, 8.783, 6.411], [5.884, 1.315, 11.655], [10.579, 11.414, 2.49], [0.628, 9.065, 9.819], [13.853, 5.248, 7.636], [8.949, 8.155, 0.198], [1.587, 4.402, 0.3], [7.373, 3.154, 5.36], [5.159, 7.875, 5.213], [4.401, 12.99, 11.086], [10.874, 6.495, 7.339], [12.967, 13.137, 5.593], [10.165, 13.614, 5.056], [12.056, 2.234, 10.344], [9.314, 0.788, 13.982], [2.321, 6.967, 11.66], [3.624, 11.564, 6.103], [14.02, 0.554, 3.417], [7.893, 9.469, 10.344], [13.21, 1.311, 12.741], [9.414, 1.188, 11.097], [12.373, 6.543, 9.761], [11.548, 8.914, 1.253], [10.022, 8.008, 11.672], [7.304, 4.535, 8.514], [3.688, 4.091, 8.712], [13.135, 10.828, 3.802], [1.003, 3.542, 9.586], [12.266, 9.583, 12.611], [14.0, 3.012, 4.962]], "Se": [[6.727, 10.15, 5.469], [0.834, 1.671, 7.042], [3.974, 5.077, 12.953], [6.993, 4.784, 11.066], [0.566, 11.632, 1.788], [10.209, 5.166, 3.398]]}}, "structure_relaxed_by_dft": {"cubic_cell_side_angstrom": 14.225, "positions_angstrom": {"Ge": [[12.263, 6.286, 2.551], [6.362, 10.373, 2.708], [7.831, 0.57, 7.616], [8.83, 11.841, 9.367], [5.977, 0.937, 2.733], [2.052, 11.24, 8.859], [8.948, 9.626, 6.482], [2.557, 10.265, 2.244], [1.344, 7.127, 3.058], [9.853, 3.27, 1.526], [12.152, 3.452, 0.291], [7.105, 13.56, 0.297], [2.643, 1.004, 5.869], [2.227, 3.846, 4.064], [5.731, 7.748, 11.198], [4.733, 3.646, 11.156], [10.911, 11.619, 12.963], [10.486, 12.89, 10.867]], "S": [[10.665, 1.51, 3.772], [4.352, 11.575, 2.616], [6.497, 2.327, 8.176], [2.11, 9.13, 4.099], [4.122, 9.476, 11.53], [7.123, 6.271, 5.364], [0.655, 5.19, 11.478], [2.766, 8.944, 0.468], [3.829, 2.809, 5.273], [7.644, 2.863, 2.881], [12.116, 5.392, 13.363], [9.791, 11.528, 7.347], [5.48, 8.111, 2.831], [7.18, 11.181, 12.267], [10.025, 0.872, 7.486], [2.678, 5.958, 4.64], [3.987, 14.056, 7.182], [3.392, 12.512, 13.328], [13.431, 4.293, 2.032], [13.516, 6.874, 4.334], [7.429, 13.444, 2.573], [1.236, 11.517, 6.758], [7.1, 0.482, 5.502], [10.516, 9.203, 4.973], [8.523, 4.575, 0.081], [2.954, 3.295, 1.989], [8.876, 8.063, 8.069], [2.16, 14.004, 4.073], [6.198, 7.677, 13.506], [4.174, 10.665, 8.242], [7.029, 13.145, 8.873], [9.661, 4.173, 8.562]], "Sb": [[11.784, 13.392, 0.554], [10.868, 4.693, 11.274], [8.162, 6.894, 3.141], [1.975, 13.764, 9.841], [0.083, 12.749, 11.715], [10.179, 2.902, 5.931], [8.664, 10.979, 0.061], [2.85, 0.259, 0.505], [6.663, 4.871, 1.616], [3.665, 6.919, 9.118], [4.949, 9.83, 13.831], [1.93, 1.985, 12.597], [12.233, 10.093, 9.19], [1.427, 7.688, 7.411], [5.292, 1.742, 0.133], [12.675, 12.965, 9.334], [12.592, 8.933, 6.481], [5.913, 1.239, 11.628], [10.767, 11.522, 2.471], [0.657, 9.153, 9.826], [13.973, 5.362, 7.658], [9.048, 8.101, 0.236], [1.726, 4.352, 0.043], [7.171, 2.965, 5.47], [5.303, 7.903, 5.257], [4.435, 13.026, 11.161], [10.939, 6.66, 7.36], [12.956, 13.21, 5.399], [10.184, 13.468, 4.645], [12.125, 2.191, 10.429], [9.455, 0.807, 0.016], [2.298, 7.043, 11.695], [3.587, 11.8, 6.125], [14.126, 0.548, 3.298], [7.84, 9.592, 10.481], [13.412, 1.18, 12.777], [9.546, 1.097, 11.35], [12.46, 6.593, 9.788], [11.708, 8.763, 1.198], [9.925, 7.999, 11.715], [7.343, 4.67, 8.725], [3.644, 4.126, 8.742], [13.311, 10.861, 3.68], [0.941, 3.593, 9.585], [12.31, 9.381, 12.572], [13.968, 3.02, 4.812]], "Se": [[6.792, 10.234, 5.601], [0.687, 1.754, 6.975], [4.001, 5.159, 13.0], [7.01, 4.616, 11.275], [0.663, 11.674, 1.721], [10.253, 5.205, 3.594]]}}, "run_times": ["melt and quench on a learned NEP in LAMMPS, and an anneal on PET-MAD-S 1.6, 6 runs (98 to 102 atoms): 1,032 to 1,247 s each on 4 vCPUs (AMD EPYC).", "r²SCAN+rVV10 relaxation in VASP, 6 runs (98 to 102 atoms): 370 to 1,856 s each on 16 vCPUs (AMD EPYC, Intel Xeon).", "r²SCAN response to a field in VASP, 3 runs (98 to 102 atoms): 1,560 to 8,437 s each on 16 vCPUs (AMD EPYC, Intel Xeon).", "r²SCAN+rVV10 force constants in VASP, 3 runs (98 to 102 atoms): 547 to 672 s each on 16 vCPUs (AMD EPYC, Intel Xeon).", "r²SCAN+rVV10 elastic constants in VASP, 6 runs (98 to 102 atoms): 800 to 1,206 s each on 16 vCPUs (AMD EPYC, Intel Xeon).", "HSE06 levels in VASP, 4 runs (98 to 102 atoms): 152 to 298 s each on 16 vCPUs (AMD EPYC, Intel Xeon).", "r²SCAN optical spectrum in VASP, 4 runs (98 to 102 atoms): 427 to 944 s each on 16 vCPUs (AMD EPYC).", "r²SCAN response to a field in VASP, with no result: 3,586 s on 16 vCPUs (Intel Xeon)."]}